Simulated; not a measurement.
{"formula": "Sr2CaMg2", "space_group": "P2_1/m", "property": "orbital make-up of the electronic states", "method": {"name": "r²SCAN, with Löwdin's projections of the states", "program": "our DFT code", "known_error": "In our tests on 61 crystals, our DFT code and VASP agreed within 0.05 eV on a centre and 1 point on a share nine times in ten, but another choice of orbitals often changes a share by 10 to 60% of itself, and typically moves a centre by 0.1 eV, or by 0.3 for an early metal's d and 0.7 for a metal's p."}, "notes": ["Our DFT code projects the states on free atoms' orbitals, made orthogonal by Löwdin's method, and our own script averages over energy, so counts and shares are approximate.", "Densities of states are of both spins, and are converged to about 5%, except beside narrow peaks and in dips. Those at the Fermi level are averaged over about 0.1 eV, so beside a steep edge they take in its tail.", "The rest of the states lies in shells that aren't named, such as most elements' outer s, or in no orbital, as between the atoms. Most metals' empty p shells aren't projected on, so their neighbours' counts and shares take in part of that weight.", "The empty d shells of Sr and Ca are projected on for the shares, and not for the counts.", "The d shells of Sr and Ca are wide enough to take in part of the neighbours' states, so their weight at the Fermi level can be too high."], "structure": {"cell": {"a": 7.507, "b": 5.788, "c": 9.629, "beta": 109.02}, "sites": [["Sr", "2e", 0.1083, 0.25, 0.3939], ["Sr", "2e", 0.1367, 0.25, 0.9257], ["Ca", "2e", 0.5637, 0.25, 0.7662], ["Mg", "2e", 0.6067, 0.25, 0.4366], ["Mg", "2e", 0.6214, 0.25, 0.1222]], "relaxed_in": "r²SCAN", "starting_structure": "a calculated one from the Alexandria database"}, "values": {"states_at_the_fermi_level_per_eV_per_atom": 0.73, "mean_states_per_eV_per_atom_in_ranges_from_the_fermi_level": {"−1.5 to 0 eV": 0.68, "−0.3 to 0 eV": 0.82, "0 to 0.3 eV": 0.65, "0 to 1.5 eV": 0.87}, "shares_at_the_fermi_level_percent": {"Sr 4d": 47, "Ca 3d": 18, "the rest": 34}, "states_at_the_fermi_level_per_eV_per_atom_of_its_element": {"Sr 4d": 0.86, "Ca 3d": 0.67}}, "ground_state": {"method": "r²SCAN", "program": "our DFT code", "energy_above_hull_meV_per_atom": null, "magnetic_order": "ferrimagnetic"}, "notes_on_the_results": {"notes": ["This analysis names no shell of its elements.", "Within 1.5 eV of the Fermi level the density of states, per eV and atom and averaged over about 0.1 eV, is highest (0.98) at the upper end of that range. Within 1.5 eV of the Fermi level it is lowest (0.47) at −1.20 eV.", "The remaining notes are on the crystal's structure and ground state.", "The spin density's absolute value adds up to 1.18 μB per formula unit, and the moments within atomic spheres, without their signs, to 0.12. Before it's relaxed, this state lies 5.2 meV per atom below the one without spin, and 5.1 on a finer k-mesh. DFT often gives a metal weak moments that the real one lacks, so this one's may not be real.", "The energy above the hull has no value, since the competing phases weren't searched for spins that no one atom holds, which could lower them too."]}, "run_times": {"this_property": ["Our DFT code, r²SCAN single point with density of states, 2 runs (10 atoms, 120 k-points, 960-point k-mesh for the density of states, spin-polarised): 5.9 to 8.9 min each on 16 vCPUs (Intel Xeon)."]}}